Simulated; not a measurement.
{"formula": "K4H3Cl", "space_group": "Cmmm", "property": "relaxed structure and formation energy", "method": {"name": "r²SCAN+rVV10", "program": "dft"}, "notes": ["A learned potential took the relaxation's first steps, and DFT finished it. No distortion of lower symmetry was looked for, except any that an order of spins or orbitals brings, so the crystal may be unstable against one.", "The hull is built from a list of measured and predicted phases of these elements, in the same method. Most of those were relaxed by a learned potential and then loosely by DFT, which in a few left the potential's cell as it was.", "The formation energy leaves out zero-point energy, which matters with so much hydrogen.", "A label such as K1 counts that element's sites, in the structure's order.", "The formation energy is relative to bcc K, H₂ molecules and Cl₂ molecules.", "Our list of phases has no other structure of this formula, so none was compared.", "The gap in r²SCAN+rVV10 is typically 20 to 30% too narrow, by our tests."], "values": {"formation_energy_eV_per_atom": -0.785, "energy_above_hull_meV_per_atom": 18, "cohesive_energy_eV_per_atom": 2.29, "band_gap_eV": 4.08, "gap_is_direct": true, "least_direct_gap_eV": 4.08, "density_g_per_cm3": 1.63, "volume_Å3_per_atom": 24.8, "magnetic_order": "none", "dimensions_of_bonding": 3, "is_polar": false, "nearest_neighbours_Å": {"K–H": 2.81, "K–Cl": 3.02}, "neighbours": {"K1": "4 H (2 at 2.81 and 2 at 2.92 Å) and 2 Cl at 3.02 Å (Cl–K–Cl 86°) [KH₄Cl₂ octahedron, uneven bonds, angles 86 to 94°]", "K2": "5 H (1 at 2.82 and 4 at 2.92 Å) and 1 Cl at 3.02 Å [KH₅Cl octahedron, uneven bonds]", "H1": "6 K (4 at 2.81 and 2 at 2.82 Å)", "H2": "6 K at 2.92 Å", "Cl": "6 K at 3.02 Å"}, "shortest_distances_of_other_pairs_Å": {"K–K": 3.82}, "lowest_mixture_of_other_formulas": [{"formula": "KH", "space_group": "Fm-3m", "share_of_atoms": 0.75, "formation_energy_eV_per_atom": -0.309, "structure_is_from": "the Materials Project"}, {"formula": "KCl", "space_group": "Fm-3m", "share_of_atoms": 0.25, "formation_energy_eV_per_atom": -2.288, "structure_is_from": "the Materials Project"}], "energy_above_that_mixture_meV_per_atom": 18}, "structure": {"cell": {"a": 8.257, "b": 11.674, "c": 4.116}, "sites": [["K", "4g", 0.2685, 0, 0], ["K", "4j", 0, 0.2587, 0.5], ["H", "2c", 0.5, 0, 0.5], ["H", "4e", 0.25, 0.25, 0], ["Cl", "2d", 0, 0, 0.5]], "relaxed_in": "r²SCAN+rVV10", "before_relaxation": {"source": "a calculated one from the Alexandria database", "space_group": "Cmmm", "cell": {"a": 8.354, "b": 11.785, "c": 4.165}, "sites": [["K", "4g", 0.2683, 0, 0], ["K", "4j", 0, 0.259, 0.5], ["H", "2c", 0.5, 0, 0.5], ["H", "4e", 0.25, 0.25, 0], ["Cl", "2d", 0, 0, 0.5]]}}, "notes_on_the_results": {"notes": ["The relaxed crystal is itself among the listed phases, one from Alexandria.", "No moments survive from a start with parallel spins.", "The band gap is direct, at Γ. The valence bands are as high at the zone-boundary point k = (0, 1, 0.5), to within 0.01 eV. Here k is in the reciprocal axes of the conventional cell."], "on_the_method": {"known_error": "On compounds with a large volume per atom in our tests, it missed measured formation enthalpies by 0.06 eV per atom and volumes by 1.7% on average. Its competing phases and elements may have used any of our builds. Put on one zero, their energies agreed within 0.13 meV per atom in nine of ten, but about one magnetic run in fifty ended in another state."}}, "run_times": {"relaxation_and_ground_state": ["The learned potential PET-MAD, first guess at the structure, which DFT may not use (8 atoms): 13 s on 4 vCPUs (Intel Xeon).", "r²SCAN+rVV10 single point (8 atoms, 54 k-points, spin-polarised): 10 s on 4 vCPUs (Intel Xeon).", "r²SCAN+rVV10 relaxation (8 atoms, 54 k-points, 6 steps): 8 s on 4 vCPUs (Intel Xeon).", "r²SCAN+rVV10 relaxation (8 atoms, 224 k-points, 2 steps): 5 s on 16 vCPUs (Intel Xeon).", "r²SCAN+rVV10 single point with band energies, 2 runs (8 atoms, 54 k-points): 8 s (bands at 22 k-points) and 27 s (bands at 76 k-points) on 4 vCPUs (Intel Xeon).", "Together these used 5.7 vCPU-minutes."]}}